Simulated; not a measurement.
{"formula": "BaZnIn", "space_group": "P-6m2", "property": "orbital make-up of the electronic states", "method": {"name": "r²SCAN, with Löwdin's projections of the states", "program": "our DFT code", "known_error": "In our tests on 61 crystals, our DFT code and VASP agreed within 0.05 eV on a centre and 1 point on a share nine times in ten, but another choice of orbitals often changes a share by 10 to 60% of itself, and typically moves a centre by 0.1 eV, or by 0.3 for an early metal's d and 0.7 for a metal's p."}, "notes": ["Our DFT code projects the states on free atoms' orbitals, made orthogonal by Löwdin's method, and our own script averages over energy, so counts and shares are approximate.", "A shell's centre is the mean energy of the middle 80% of its filled states, over all its element's atoms, and its marks are the means around their 10% and 90% points. Its count includes its share of the bonds, so a formally empty shell has one too.", "In our tests against measurement (in arXiv:1505.05245 and arXiv:2007.11150), r²SCAN put the d states of Zn and Cd 1.6 to 3.2 eV too high.", "Energies are from the Fermi level, and states are counted down to −17 eV. A shell may have gaps between its marks, so its centre is a mean and needn't be a level. Weight in a distant band can pull a mark far out, and the centre too.", "Densities of states are of both spins, and are converged to about 5%, except beside narrow peaks and in dips. Those at the Fermi level are averaged over about 0.1 eV, so beside a steep edge they take in its tail.", "The rest of the states lies in shells that aren't named, such as most elements' outer s, or in no orbital, as between the atoms. Most metals' empty p shells aren't projected on, so their neighbours' counts and shares take in part of that weight.", "The empty d shell of Ba is projected on for the shares, and not for the counts.", "The d shell of Ba is wide enough to take in part of the neighbours' states, so its weight at the Fermi level can be too high.", "These states are calculated without spin–orbit coupling, which would split Ba 5p and In 5p."], "structure": {"cell": {"a": 4.96, "c": 4.401}, "sites": [["Ba", "1a", 0, 0, 0], ["Zn", "1d", "1/3", "2/3", 0.5], ["In", "1f", "2/3", "1/3", 0.5]], "relaxed_in": "r²SCAN", "starting_structure": "a calculated one from the Alexandria database"}, "values": {"filled_shells": {"Ba 5p": {"electrons_per_atom": 6.0, "centre_eV": -13.88, "lower_mark_eV": -14.1, "upper_mark_eV": -13.7}, "Zn 3d": {"electrons_per_atom": 10.0, "centre_eV": -7.32, "lower_mark_eV": -7.4, "upper_mark_eV": -7.3}, "In 5s": {"electrons_per_atom": 1.6, "centre_eV": -5.21, "lower_mark_eV": -7.0, "upper_mark_eV": -2.4}, "In 5p": {"electrons_per_atom": 3.2, "centre_eV": -1.45, "lower_mark_eV": -5.3, "upper_mark_eV": -0.3}}, "states_at_the_fermi_level_per_eV_per_atom": 0.48, "mean_states_per_eV_per_atom_in_ranges_from_the_fermi_level": {"−1.5 to 0 eV": 0.64, "−0.3 to 0 eV": 0.51, "0 to 0.3 eV": 0.63, "0 to 1.5 eV": 0.62}, "shares_at_the_fermi_level_percent": {"In 5p": 50, "Ba 5d": 35, "In 5s": 1, "the rest": 13}, "states_at_the_fermi_level_per_eV_per_atom_of_its_element": {"Ba 5d": 0.51, "Zn 3d": 0.007, "In 5s": 0.013, "In 5p": 0.72}}, "ground_state": {"method": "r²SCAN", "program": "our DFT code", "energy_above_hull_meV_per_atom": 65, "magnetic_order": "none"}, "notes_on_the_results": {"notes": ["Within 1.5 eV of the Fermi level the density of states, per eV and atom and averaged over about 0.1 eV, is highest (0.87) at −1.05 eV. Within 1.5 eV of the Fermi level it is lowest (0.31) at the lower end of that range.", "The remaining notes are on the crystal's structure and ground state.", "Another structure of this formula, one from Alexandria in space group C2/m, lies 10 meV per atom below the crystal."]}, "run_times": {"this_property": ["Our DFT code, r²SCAN single point with density of states, 2 runs (3 atoms, 8×8×8 k-mesh, 15×15×15 k-mesh for the density of states): 36 s each on 4 vCPUs (Intel Xeon).", "Of these, the runs added for the analysis of the shells (methods run: r²SCAN) used 2.4 vCPU-minutes.", "Of these, the runs added for the analysis of the Fermi level (methods run: r²SCAN) used 2.4 vCPU-minutes.", "A calculation may also rest on runs that weren't added for it."]}}